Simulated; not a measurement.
{"series": "Hf0.5Zr0.5O2 with 2n Sb on cation sites and n anion vacancies, in a cell of 32 formula units, stress-free", "what_changes": "the number n", "about": "These values are gathered from the members' own records, and the series may have further members that aren't given here. A pair of members is compared in the methods that have both. The methods disagree on it if two put it in opposite orders, each by more than any stated margin, and it's otherwise too close to tell if one is within that margin. Signs are counted likewise. A percentage is null where the mean size is within the margin. Agreement between methods doesn't show that they're right.", "quantities": [{"quantity": "the monoclinic (P2₁/c) phase's energy over the polar phase's, in meV per formula unit", "methods_and_checks": ["DFT, from structures that the learned potential PET-MAD proposed. Each semilocal functional has its own relaxations, and any other method is a single point on those of r²SCAN+rVV10. The nearest checks against measurements follow, for r²SCAN+rVV10. The tetragonal phase's energy over the monoclinic's at 0 K, against the heats of that change in hot HfO2 and ZrO2: 28% too high on 2 values (mark 30%); the change is 98% off. This missed our marks. Whether the dopants with which one lab found a high remanent polarisation (Y, La, Sr, Ba, Nd, Sm and Er) favour polar over monoclinic HfO2, at 6.25%, more than those with a low one (Al, Ga, In, Mg, Co and Ni): 42 of 42 pairs go the right way. This met our marks. The order within either group wasn't tested. Which way HfO2's phases move with more Y, Sr, Ba, Mg or Ce, against experiment: 5 of 6 go the right way. This met our marks. The wrong one is Mg's."], "members": [{"member": "n = 0 (Hf16Zr16O64)", "r²SCAN+rVV10": -38.9, "r²SCAN": -55.7, "PBEsol": -56.4, "LDA": -44.2, "HSE06": -65.6}, {"member": "n = 1 (Hf15Zr15Sb2O63)", "r²SCAN+rVV10": -20.8, "r²SCAN": -37.0, "PBEsol": -39.3, "LDA": -27.4, "HSE06": -48.5}, {"member": "n = 2 (Hf14Zr14Sb4O62)", "r²SCAN": -34.0, "PBEsol": -31.0, "LDA": -19.7, "HSE06": -47.7}, {"member": "n = 3 (Hf13Zr13Sb6O61)", "r²SCAN": -10.9, "PBEsol": -7.7, "LDA": 3.2, "HSE06": -23.3}]}, {"quantity": "the tetragonal (P4₂/nmc) phase's energy over the polar phase's, in meV per formula unit", "methods_and_checks": ["DFT, from structures that the learned potential PET-MAD proposed. Each semilocal functional has its own relaxations, and any other method is a single point on those of r²SCAN+rVV10. The nearest checks against measurements follow, for r²SCAN+rVV10. The tetragonal phase's energy over the monoclinic's at 0 K, against the heats of that change in hot HfO2 and ZrO2: 28% too high on 2 values (mark 30%); the change is 98% off. This missed our marks. Whether the dopants with which one lab found a high remanent polarisation (Y, La, Sr, Ba, Nd, Sm and Er) favour polar over monoclinic HfO2, at 6.25%, more than those with a low one (Al, Ga, In, Mg, Co and Ni): 42 of 42 pairs go the right way. This met our marks. The order within either group wasn't tested. Which way HfO2's phases move with more Y, Sr, Ba, Mg or Ce, against experiment: 5 of 6 go the right way. This met our marks. The wrong one is Mg's."], "members": [{"member": "n = 0 (Hf16Zr16O64)", "r²SCAN+rVV10": 53.9, "r²SCAN": 56.4, "PBEsol": 50.5, "LDA": 39.2, "HSE06": 54.2}, {"member": "n = 1 (Hf15Zr15Sb2O63)", "note": "Its own record lists a doubt. The cell that is listed as tetragonal is so only on average. It has distorted with the cell's own period, and only 53% of the Hf and Zr that could have eight bonds keep them. An undistorted tetragonal phase would lie higher.", "r²SCAN+rVV10": 19.1, "r²SCAN": 19.7, "PBEsol": 18.8, "LDA": 12.3, "HSE06": 15.9}, {"member": "n = 2 (Hf14Zr14Sb4O62)", "note": "Its own record lists a doubt. The cell that is listed as tetragonal is so only on average. It has distorted with the cell's own period, and only 48% of the Hf and Zr that could have eight bonds keep them. An undistorted tetragonal phase would lie higher.", "r²SCAN": -11.5, "PBEsol": -14.9, "LDA": -24.8, "HSE06": -13.3}, {"member": "n = 3 (Hf13Zr13Sb6O61)", "note": "A cell that was begun as the Pbcn phase ended nearest to the tetragonal one, 6.1 meV per formula unit lower in r²SCAN+rVV10, and isn't counted. Its own record lists a doubt. The cell that is listed as tetragonal is so only on average. It has distorted with the cell's own period, and only 62% of the Hf and Zr that could have eight bonds keep them. An undistorted tetragonal phase would lie higher. In r²SCAN, the tetragonal phase distorted past our own limits for counting it as that phase.", "PBEsol": -10.7, "LDA": -21.3, "HSE06": -5.0}]}, {"quantity": "the polar phase's gap, in eV", "methods_and_checks": ["DFT, from structures that the learned potential PET-MAD proposed. Each semilocal functional has its own relaxations, and any other method is a single point on those of r²SCAN+rVV10. The gap counts a defect's level. The nearest checks against measurements follow. The HSE06 gap, against a film of Hf0.5Zr0.5O2: 6% too high on 1 value (mark 10%). This met our marks."], "members": [{"member": "n = 0 (Hf16Zr16O64)", "r²SCAN+rVV10": 4.58, "r²SCAN": 4.58, "PBEsol": 4.03, "LDA": 4.05, "HSE06": 5.72}, {"member": "n = 1 (Hf15Zr15Sb2O63)", "r²SCAN+rVV10": 2.57, "r²SCAN": 2.63, "PBEsol": 2.25, "LDA": 2.17, "HSE06": 3.3}, {"member": "n = 2 (Hf14Zr14Sb4O62)", "r²SCAN+rVV10": 2.69, "r²SCAN": 2.81, "PBEsol": 2.31, "LDA": 2.22, "HSE06": 3.42}, {"member": "n = 3 (Hf13Zr13Sb6O61)", "r²SCAN+rVV10": 2.75, "r²SCAN": 2.82, "PBEsol": 2.34, "LDA": 2.29, "HSE06": 3.44}], "agreement": {"margin": 0.03, "all methods": {"on_each_member's_sign": {"agree": 4, "disagree": 0}, "on_each_pair's_order": {"agree": 5, "disagree": 0, "too_close_to_tell": 1}}, "r²SCAN against r²SCAN+rVV10": {"on_each_member's_sign": {"agree": 4, "disagree": 0}, "on_each_pair's_order": {"agree": 5, "disagree": 0, "too_close_to_tell": 1}, "mean_difference": 0.0625, "mean_absolute_difference_as_percent_of_the_mean_size": 2.0, "mean_absolute_difference_in_changes_between_members_as_percent_of_their_mean_size": 6.1}, "PBEsol against r²SCAN+rVV10": {"on_each_member's_sign": {"agree": 4, "disagree": 0}, "on_each_pair's_order": {"agree": 5, "disagree": 0, "too_close_to_tell": 1}, "mean_difference": -0.415, "mean_absolute_difference_as_percent_of_the_mean_size": 13.2, "mean_absolute_difference_in_changes_between_members_as_percent_of_their_mean_size": 11.8}, "LDA against r²SCAN+rVV10": {"on_each_member's_sign": {"agree": 4, "disagree": 0}, "on_each_pair's_order": {"agree": 6, "disagree": 0}, "mean_difference": -0.465, "mean_absolute_difference_as_percent_of_the_mean_size": 14.8, "mean_absolute_difference_in_changes_between_members_as_percent_of_their_mean_size": 6.6}, "HSE06 against r²SCAN+rVV10": {"on_each_member's_sign": {"agree": 4, "disagree": 0}, "on_each_pair's_order": {"agree": 5, "disagree": 0, "too_close_to_tell": 1}, "mean_difference": 0.822, "mean_absolute_difference_as_percent_of_the_mean_size": 26.1, "mean_absolute_difference_in_changes_between_members_as_percent_of_their_mean_size": 22.2}}}, {"quantity": "the barrier to uniform reversal by the tetragonal structure, in meV per formula unit", "methods_and_checks": ["DFT, from structures that the learned potential PET-MAD proposed. Each semilocal functional has its own relaxations, and any other method is a single point on those of r²SCAN+rVV10. A barrier is its top over the starting state, so it leaves out the larger climb from any lower structure on the way. Barriers have no measured values. The nearest checks against measurements follow, for r²SCAN+rVV10. The steepest slope of a uniform reversal's energy against its polarisation, on the route where it's least, against the coercive fields along c of (111) HfO2 films with Ce, Y or Zr: 7.7 times as large on 5 values (mark 50%). This missed our marks. Films switch by nuclei and moving walls."], "members": [{"member": "n = 0 (Hf16Zr16O64)", "r²SCAN+rVV10": 62.2, "r²SCAN": 61.1, "PBEsol": 59.2, "LDA": 56.9, "HSE06": 59.4}, {"member": "n = 1 (Hf15Zr15Sb2O63)", "r²SCAN+rVV10": 55.8, "r²SCAN": 54.7, "PBEsol": 52.3, "LDA": 52.3, "HSE06": 52.6}, {"member": "n = 2 (Hf14Zr14Sb4O62)", "r²SCAN+rVV10": 49.5, "r²SCAN": 51.0, "PBEsol": 46.2, "LDA": 43.1, "HSE06": 49.7}, {"member": "n = 3 (Hf13Zr13Sb6O61)", "note": "No value, as the reversed state relaxed to a structure nearer to the tetragonal phase."}], "agreement": {"margin": 2.0, "all methods": {"on_each_member's_sign": {"agree": 3, "disagree": 0}, "on_each_pair's_order": {"agree": 3, "disagree": 0}}, "r²SCAN against r²SCAN+rVV10": {"on_each_member's_sign": {"agree": 3, "disagree": 0}, "on_each_pair's_order": {"agree": 3, "disagree": 0}, "mean_difference": -0.233, "mean_absolute_difference_as_percent_of_the_mean_size": 2.2, "mean_absolute_difference_in_changes_between_members_as_percent_of_their_mean_size": 20.5}, "PBEsol against r²SCAN+rVV10": {"on_each_member's_sign": {"agree": 3, "disagree": 0}, "on_each_pair's_order": {"agree": 3, "disagree": 0}, "mean_difference": -3.27, "mean_absolute_difference_as_percent_of_the_mean_size": 5.9, "mean_absolute_difference_in_changes_between_members_as_percent_of_their_mean_size": 3.9}, "LDA against r²SCAN+rVV10": {"on_each_member's_sign": {"agree": 3, "disagree": 0}, "on_each_pair's_order": {"agree": 3, "disagree": 0}, "mean_difference": -5.07, "mean_absolute_difference_as_percent_of_the_mean_size": 9.1, "mean_absolute_difference_in_changes_between_members_as_percent_of_their_mean_size": 22.8}, "HSE06 against r²SCAN+rVV10": {"on_each_member's_sign": {"agree": 3, "disagree": 0}, "on_each_pair's_order": {"agree": 3, "disagree": 0}, "mean_difference": -1.93, "mean_absolute_difference_as_percent_of_the_mean_size": 3.7, "mean_absolute_difference_in_changes_between_members_as_percent_of_their_mean_size": 26.8}}}, {"quantity": "the barrier to uniform reversal across the cation planes, in meV per formula unit", "methods_and_checks": ["DFT, from structures that the learned potential PET-MAD proposed. Each semilocal functional has its own relaxations, and any other method is a single point on those of r²SCAN+rVV10. A barrier is its top over the starting state, so it leaves out the larger climb from any lower structure on the way. Barriers have no measured values. The nearest checks against measurements follow, for r²SCAN+rVV10. The steepest slope of a uniform reversal's energy against its polarisation, on the route where it's least, against the coercive fields along c of (111) HfO2 films with Ce, Y or Zr: 7.7 times as large on 5 values (mark 50%). This missed our marks. Films switch by nuclei and moving walls."], "members": [{"member": "n = 0 (Hf16Zr16O64)", "r²SCAN+rVV10": 148.2, "r²SCAN": 161.8, "PBEsol": 152.4, "LDA": 148.3, "HSE06": 181.5}, {"member": "n = 1 (Hf15Zr15Sb2O63)", "r²SCAN+rVV10": 147.1, "r²SCAN": 158.8, "PBEsol": 146.7, "LDA": 143.4, "HSE06": 175.8}, {"member": "n = 2 (Hf14Zr14Sb4O62)", "r²SCAN+rVV10": 169.7, "r²SCAN": 182.1, "PBEsol": 164.2, "LDA": 158.7, "HSE06": 199.8}, {"member": "n = 3 (Hf13Zr13Sb6O61)", "r²SCAN+rVV10": 167.2, "r²SCAN": 179.9, "PBEsol": 163.3, "LDA": 157.4, "HSE06": 197.5}], "agreement": {"margin": 2.0, "all methods": {"on_each_member's_sign": {"agree": 4, "disagree": 0}, "on_each_pair's_order": {"agree": 4, "disagree": 0, "too_close_to_tell": 2}}, "r²SCAN against r²SCAN+rVV10": {"on_each_member's_sign": {"agree": 4, "disagree": 0}, "on_each_pair's_order": {"agree": 5, "disagree": 0, "too_close_to_tell": 1}, "mean_difference": 12.6, "mean_absolute_difference_as_percent_of_the_mean_size": 8.0, "mean_absolute_difference_in_changes_between_members_as_percent_of_their_mean_size": 6.9}, "PBEsol against r²SCAN+rVV10": {"on_each_member's_sign": {"agree": 4, "disagree": 0}, "on_each_pair's_order": {"agree": 4, "disagree": 0, "too_close_to_tell": 2}, "mean_difference": -1.4, "mean_absolute_difference_as_percent_of_the_mean_size": 2.2, "mean_absolute_difference_in_changes_between_members_as_percent_of_their_mean_size": 37.6}, "LDA against r²SCAN+rVV10": {"on_each_member's_sign": {"agree": 4, "disagree": 0}, "on_each_pair's_order": {"agree": 4, "disagree": 0, "too_close_to_tell": 2}, "mean_difference": -6.1, "mean_absolute_difference_as_percent_of_the_mean_size": 3.9, "mean_absolute_difference_in_changes_between_members_as_percent_of_their_mean_size": 45.4}, "HSE06 against r²SCAN+rVV10": {"on_each_member's_sign": {"agree": 4, "disagree": 0}, "on_each_pair's_order": {"agree": 5, "disagree": 0, "too_close_to_tell": 1}, "mean_difference": 30.6, "mean_absolute_difference_as_percent_of_the_mean_size": 19.4}}}, {"quantity": "the barrier on the lowest free path found, in meV per formula unit", "methods_and_checks": ["DFT, from structures that the learned potential PET-MAD proposed. Each semilocal functional has its own relaxations, and any other method is a single point on those of r²SCAN+rVV10. A barrier is its top over the starting state, so it leaves out the larger climb from any lower structure on the way. On a free path the rows of atoms needn't reverse in step, so its barrier depends on the cell's size. The main method is r²SCAN+rVV10. The other methods have only the saddle that is highest in the main one. Barriers have no measured values. The nearest checks against measurements follow, for r²SCAN+rVV10. The steepest slope of a uniform reversal's energy against its polarisation, on the route where it's least, against the coercive fields along c of (111) HfO2 films with Ce, Y or Zr: 7.7 times as large on 5 values (mark 50%). This missed our marks. Films switch by nuclei and moving walls."], "members": [{"member": "n = 0 (Hf16Zr16O64)", "r²SCAN+rVV10": 56.8, "r²SCAN": 61.4, "PBEsol": 56.3, "LDA": 55.9}, {"member": "n = 1 (Hf15Zr15Sb2O63)", "r²SCAN+rVV10": 47.3, "r²SCAN": 45.1, "PBEsol": 46.0, "LDA": 44.2, "HSE06": 42.7}, {"member": "n = 2 (Hf14Zr14Sb4O62)", "r²SCAN+rVV10": 32.7, "r²SCAN": 34.1, "PBEsol": 31.3, "LDA": 27.6, "HSE06": 31.9}, {"member": "n = 3 (Hf13Zr13Sb6O61)", "note": "Not every route had a reversed state to search towards.", "r²SCAN+rVV10": 74.3, "r²SCAN": 80.1, "PBEsol": 70.2, "LDA": 68.3, "HSE06": 87.7}]}, {"quantity": "the polarisation that reverses by the tetragonal structure, in μC/cm²", "methods_and_checks": ["DFT, from structures that the learned potential PET-MAD proposed. Each semilocal functional has its own relaxations, and any other method is a single point on those of r²SCAN+rVV10. The nearest checks against measurements follow, for r²SCAN+rVV10. The polarisation by the tetragonal route, against spontaneous ones inferred from Y-doped HfO2 films: 12% off on 3 values (mark 20%). This met our marks. That polarisation, against √3 times the remanent one of (111) HfO2 films with Ce, Y or Zr: 2.1 times as large on 5 values (mark 20%); the changes are 46% off; 2 of 2 go the right way. This missed our marks. A remanent value counts only the part of a film that is polar and switches."], "members": [{"member": "n = 0 (Hf16Zr16O64)", "r²SCAN+rVV10": 53.8, "r²SCAN": 52.0, "PBEsol": 54.5, "LDA": 56.7}, {"member": "n = 1 (Hf15Zr15Sb2O63)", "r²SCAN+rVV10": 45.9, "r²SCAN": 43.8, "PBEsol": 46.8, "LDA": 49.2}, {"member": "n = 2 (Hf14Zr14Sb4O62)", "r²SCAN+rVV10": 37.2, "r²SCAN": 34.8, "PBEsol": 38.4, "LDA": 40.7}, {"member": "n = 3 (Hf13Zr13Sb6O61)", "note": "No value, as the reversed state relaxed to a structure nearer to the tetragonal phase."}], "agreement": {"margin": 0.3, "all methods": {"on_each_member's_sign": {"agree": 3, "disagree": 0}, "on_each_pair's_order": {"agree": 3, "disagree": 0}}, "r²SCAN against r²SCAN+rVV10": {"on_each_member's_sign": {"agree": 3, "disagree": 0}, "on_each_pair's_order": {"agree": 3, "disagree": 0}, "mean_difference": -2.1, "mean_absolute_difference_as_percent_of_the_mean_size": 4.6, "mean_absolute_difference_in_changes_between_members_as_percent_of_their_mean_size": 3.6}, "PBEsol against r²SCAN+rVV10": {"on_each_member's_sign": {"agree": 3, "disagree": 0}, "on_each_pair's_order": {"agree": 3, "disagree": 0}, "mean_difference": 0.933, "mean_absolute_difference_as_percent_of_the_mean_size": 2.0, "mean_absolute_difference_in_changes_between_members_as_percent_of_their_mean_size": 3.0}, "LDA against r²SCAN+rVV10": {"on_each_member's_sign": {"agree": 3, "disagree": 0}, "on_each_pair's_order": {"agree": 3, "disagree": 0}, "mean_difference": 3.23, "mean_absolute_difference_as_percent_of_the_mean_size": 7.1, "mean_absolute_difference_in_changes_between_members_as_percent_of_their_mean_size": 3.6}}}, {"quantity": "the polarisation that reverses across the cation planes, in μC/cm²", "methods_and_checks": ["DFT, from structures that the learned potential PET-MAD proposed. Each semilocal functional has its own relaxations, and any other method is a single point on those of r²SCAN+rVV10. The nearest checks against measurements follow, for r²SCAN+rVV10. The polarisation by the tetragonal route, against spontaneous ones inferred from Y-doped HfO2 films: 12% off on 3 values (mark 20%). This met our marks. That polarisation, against √3 times the remanent one of (111) HfO2 films with Ce, Y or Zr: 2.1 times as large on 5 values (mark 20%); the changes are 46% off; 2 of 2 go the right way. This missed our marks. A remanent value counts only the part of a film that is polar and switches."], "members": [{"member": "n = 0 (Hf16Zr16O64)", "r²SCAN+rVV10": 67.3, "r²SCAN": 68.5, "PBEsol": 67.0, "LDA": 66.7}, {"member": "n = 1 (Hf15Zr15Sb2O63)", "r²SCAN+rVV10": 69.2, "r²SCAN": 70.6, "PBEsol": 68.6, "LDA": 68.3}, {"member": "n = 2 (Hf14Zr14Sb4O62)", "r²SCAN+rVV10": 75.4, "r²SCAN": 77.1, "PBEsol": 74.5, "LDA": 74.2}, {"member": "n = 3 (Hf13Zr13Sb6O61)", "r²SCAN+rVV10": 73.6, "r²SCAN": 74.8, "PBEsol": 72.6, "LDA": 72.4}], "agreement": {"margin": 0.3, "all methods": {"on_each_member's_sign": {"agree": 4, "disagree": 0}, "on_each_pair's_order": {"agree": 6, "disagree": 0}}, "r²SCAN against r²SCAN+rVV10": {"on_each_member's_sign": {"agree": 4, "disagree": 0}, "on_each_pair's_order": {"agree": 6, "disagree": 0}, "mean_difference": 1.37, "mean_absolute_difference_as_percent_of_the_mean_size": 1.9, "mean_absolute_difference_in_changes_between_members_as_percent_of_their_mean_size": 5.9}, "PBEsol against r²SCAN+rVV10": {"on_each_member's_sign": {"agree": 4, "disagree": 0}, "on_each_pair's_order": {"agree": 6, "disagree": 0}, "mean_difference": -0.7, "mean_absolute_difference_as_percent_of_the_mean_size": 1.0, "mean_absolute_difference_in_changes_between_members_as_percent_of_their_mean_size": 8.4}, "LDA against r²SCAN+rVV10": {"on_each_member's_sign": {"agree": 4, "disagree": 0}, "on_each_pair's_order": {"agree": 6, "disagree": 0}, "mean_difference": -0.975, "mean_absolute_difference_as_percent_of_the_mean_size": 1.4, "mean_absolute_difference_in_changes_between_members_as_percent_of_their_mean_size": 7.3}}}]}